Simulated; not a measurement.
{"formula": "WCo2Pt", "space_group": "I-4m2", "property": "Bader charges", "method": {"name": "r²SCAN, with Bader's analysis of the density", "program": "our DFT code", "known_error": "In our tests on over 100 crystals, our DFT code's and VASP's mean charges of an element differed by 0.01 e in the median, and by about 0.3 e at most, in perchlorates, where our DFT code's match a calculation with all the electrons."}, "notes": ["Sites are numbered by element in the order of the structure's list, and are given only where an element's atoms differ by 0.05 e or more.", "A Bader charge is not an oxidation state: in a salt it's usually smaller, and in an alloy it also counts how the atoms share the space.", "Our own script averages the atoms' charges, and gives any maximum of the density on a bond between two like atoms of a non-metal or metalloid to those atoms.", "Electrons between the atoms, as in an electride, count as an atom's unless the density has a maximum there.", "The values leave out spin–orbit coupling.", "The remaining notes are on the crystal's structure and ground state.", "r²SCAN puts the magnetic metals Cr, Fe and Co too low in energy beside many of their compounds, so one that has been made can seem unstable, most of all where that element is among its competing phases.", "r²SCAN can give a metal moments that are too large, or that the real one lacks, and can choose the wrong order."], "values": {"mean_charges_e": {"W": 0.93, "Co": 0.08, "Pt": -1.09}, "charges_of_unlike_sites_e": {"Co1": 0.12, "Co2": 0.04}, "mean_basin_volumes_Å3": {"W": 13.5, "Co": 10.7, "Pt": 17.3}}, "structure": {"cell": {"a": 3.708, "c": 7.575}, "sites": [["W", "2a", 0, 0, 0], ["Co", "2b", 0, 0, 0.5], ["Co", "2c", 0, 0.5, 0.25], ["Pt", "2d", 0, 0.5, 0.75]], "relaxed_in": "r²SCAN", "starting_structure": "a calculated one from the Alexandria database"}, "ground_state": {"method": "r²SCAN", "program": "our DFT code", "energy_above_hull_meV_per_atom": 77, "magnetic_order": "ferromagnetic"}, "run_times": {"this_property": ["Our DFT code, r²SCAN single point with Bader charges (4 atoms, 4,800 k-points, spin-polarised): 3.1 min on 4 vCPUs (AMD EPYC)."]}}